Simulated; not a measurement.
{"material": "amorphous Ge₂₅Si₆Te₄₁Se₂₈", "family": "selector and phase-change alloys", "design": {"base": "Te", "second": "Se", "second_percent": 28, "third": "Ge", "third_percent": 25, "fourth": "Si", "fourth_percent": 6}, "nominal_atomic_percent": {"Ge": 25.0, "Se": 28.0, "Si": 6.0, "Te": 41.0}, "method": "One cell of this glass, which learned potentials quenched from the melt and DFT then relaxed. One cell's values scatter about the glass's. The melts were cooled under a load, which was chosen to bring six trial glasses near their measured densities. So fast a quench leaves more disorder than a real glass has, and the composition may really crystallise or unmix. VASP then calculated the cells in r²SCAN+rVV10 at one k-point, without spin. A cell counts as relaxed if no force is over 0.15 eV/Å. A learned potential proposes how the ions follow a strain or a field, and directions in which it slides are pinned. That can leave one cell's modulus a fifth too high. The moduli are Voigt's averages, an upper bound. Neighbours are counted within 0.4 Å of the sum of their covalent radii but not across four-membered rings, and their means are over the atoms. The mean bond length averages each kind of bond's median. The formation energy is from the elements' crystals and molecules, whose runs had their own cutoff and k-meshes, with no correction. The electrons' responses are plain r²SCAN's. The spectrum is of independent electrons on a finer mesh, with the empty bands raised by HSE06's shift. Tauc's line is fitted where α is 100,000 to 400,000 per cm. The index is at 1550 nm, from that spectrum alone. The index leaves out the defects' absorption, below the Tauc gap or under 0.25 eV in r²SCAN. A nearly gapless cell's index can be a fifth from the others'.", "check_against_measurements": {"summary": "Against measurements on chalcogenide films and glasses, this method's mean error, and its root-mean-square error in a change, were: density 3% low and 4% (32 cases, and 1 with no value); Young's modulus 14% low and 20% (32 cases); index 7% high and 11% (18 cases); dielectric constant κ 4% high and 24% (8 cases, and 2 with no value); Tauc gap 22% low and 29% (27 cases). Over amorphous materials of all sorts, they were 1% high and 2% for 50 bond lengths, and 1% high and 13% for 53 coordination numbers. Between like materials the Tauc gap did no better than predicting no change. There were too few cases to judge dielectric constant κ. No formation energy or thermal conductivity was compared.", "properties": {"density": {"bar": "met", "least_change_taken_as_resolved": "10%"}, "Young's modulus": {"bar": "missed, with an error in a change of 20%, against a bar of 13% and 44% for predicting no change", "least_change_taken_as_resolved": "22%"}, "refractive index": {"bar": "missed, with an error in a change of 11%, against a bar of 3.5% and 22% for predicting no change", "least_change_taken_as_resolved": "13%"}, "mean bond length": {"bar": "missed, with an error in a change of 2.7% among films, against a bar of 2% and 22% for predicting no change", "least_change_taken_as_resolved": "4%"}, "mean coordination number": {"bar": "missed, with an error in a change of 13% (15% among films), against a bar of 10% and 69% for predicting no change", "least_change_taken_as_resolved": "17%"}}, "failed": {"Tauc gap, between like materials": "an error in a change of 29%, against a bar of 9% and 24% for predicting no change"}}, "atoms_in_the_cell": {"Ge": 25, "Se": 28, "Si": 6, "Te": 41}, "density_g_per_cm3": 4.879, "youngs_modulus_gpa": 21.152, "mean_coordination": 2.6, "mean_bond_length_angstrom": 2.539, "formation_energy_ev_per_atom": -0.08, "refractive_index": 3.518, "tauc_gap_ev": 0.757, "bulk_modulus_gpa": 16.341, "shear_modulus_gpa": 8.235, "hse06_gap_between_levels_at_gamma_ev": 0.944, "failures": ["It gave no response to a field. Its ε∞ was very uneven or far too large, as a level in the gap can make it, and is left out."], "structure_from_the_learned_potential": {"cubic_cell_side_angstrom": 14.719, "positions_angstrom": {"Ge": [[10.23, 11.615, 4.502], [0.402, 14.571, 11.691], [6.811, 6.416, 12.396], [14.423, 2.754, 5.66], [6.908, 11.409, 1.451], [10.21, 9.664, 8.274], [3.871, 5.523, 1.773], [9.87, 3.719, 10.072], [6.44, 11.824, 8.416], [5.022, 14.253, 0.023], [7.691, 3.391, 5.832], [6.822, 4.062, 2.12], [6.878, 10.517, 12.349], [7.171, 0.243, 1.108], [14.402, 8.814, 14.479], [0.442, 3.858, 2.17], [2.173, 1.186, 14.381], [4.456, 2.852, 4.618], [2.827, 12.577, 2.175], [9.256, 9.589, 12.434], [9.564, 3.216, 13.561], [2.762, 13.35, 9.08], [7.986, 11.066, 5.526], [3.083, 6.794, 10.484], [0.137, 7.641, 11.056]], "Se": [[14.451, 10.795, 13.151], [0.305, 14.523, 14.073], [12.337, 9.306, 0.861], [1.772, 2.945, 6.878], [3.999, 0.68, 8.947], [9.99, 0.21, 2.501], [12.893, 1.516, 7.039], [14.622, 1.869, 3.445], [1.662, 12.669, 11.051], [6.513, 13.369, 2.875], [13.791, 5.084, 5.66], [10.615, 4.8, 12.095], [2.065, 5.131, 3.347], [2.187, 8.788, 11.496], [1.149, 13.939, 7.42], [10.319, 1.374, 10.111], [12.866, 14.075, 11.148], [10.868, 3.151, 4.394], [9.071, 1.832, 7.033], [4.916, 3.596, 0.743], [12.301, 13.1, 0.441], [9.758, 11.064, 2.221], [6.973, 2.254, 3.794], [1.01, 5.763, 9.871], [3.982, 0.424, 5.249], [10.894, 11.338, 12.446], [13.924, 6.899, 13.125], [11.121, 1.42, 13.845]], "Si": [[12.111, 5.025, 4.089], [2.693, 0.839, 7.034], [11.958, 1.384, 11.691], [11.071, 2.895, 6.673], [12.39, 11.057, 14.102], [10.164, 13.111, 1.208]], "Te": [[4.341, 5.216, 12.111], [8.437, 13.275, 14.122], [13.206, 8.819, 9.336], [1.113, 2.102, 10.658], [4.013, 0.769, 12.645], [11.247, 4.907, 8.21], [3.333, 0.5, 1.929], [9.254, 8.066, 14.538], [10.524, 6.99, 4.252], [6.843, 13.249, 6.268], [3.15, 7.134, 14.531], [1.25, 8.201, 5.584], [13.504, 3.376, 11.49], [3.498, 11.875, 4.7], [6.488, 8.02, 14.643], [5.449, 3.645, 7.062], [7.262, 2.476, 12.586], [4.208, 11.676, 0.132], [12.458, 12.419, 7.172], [0.453, 11.393, 4.726], [10.171, 12.284, 8.884], [11.205, 13.989, 4.736], [0.244, 12.352, 2.109], [3.943, 11.094, 8.585], [5.809, 6.084, 3.434], [12.973, 5.251, 1.746], [10.209, 8.104, 10.452], [9.254, 4.36, 1.184], [6.317, 8.488, 10.694], [8.321, 5.943, 5.651], [4.433, 7.499, 8.346], [7.554, 9.511, 7.644], [2.982, 6.133, 6.472], [0.803, 9.723, 7.852], [12.315, 10.232, 5.406], [1.383, 3.643, 14.471], [6.842, 9.613, 3.688], [7.276, 3.875, 10.216], [4.068, 9.123, 4.649], [1.618, 8.786, 1.491], [7.5, 12.634, 10.6]]}}, "structure_relaxed_by_dft": {"cubic_cell_side_angstrom": 14.749, "positions_angstrom": {"Ge": [[10.275, 11.699, 4.583], [0.322, 14.684, 11.703], [6.908, 6.62, 12.452], [14.471, 2.831, 5.765], [7.078, 11.374, 1.156], [10.179, 9.781, 8.353], [3.875, 5.468, 1.788], [9.804, 3.79, 10.073], [6.244, 11.856, 8.393], [5.161, 14.156, 14.225], [7.734, 3.261, 5.761], [6.846, 4.055, 2.125], [7.027, 10.81, 12.279], [7.181, 0.191, 0.776], [14.458, 8.827, 14.731], [0.464, 3.843, 2.294], [2.192, 1.029, 14.477], [4.478, 2.848, 4.441], [2.597, 11.692, 1.516], [9.341, 9.69, 12.662], [9.505, 3.264, 13.567], [2.664, 13.42, 9.002], [7.96, 11.164, 5.508], [3.087, 6.911, 10.625], [0.111, 7.654, 11.255]], "Se": [[14.658, 10.865, 13.492], [0.243, 14.509, 14.059], [12.409, 9.395, 1.068], [1.776, 3.019, 6.971], [4.096, 0.581, 8.708], [9.967, 0.176, 2.575], [12.961, 1.599, 7.187], [14.609, 1.889, 3.568], [1.617, 12.807, 11.026], [6.45, 13.331, 2.523], [13.835, 5.161, 5.767], [10.612, 4.822, 12.103], [2.157, 5.034, 3.463], [2.136, 8.876, 11.657], [1.049, 14.094, 7.389], [10.233, 1.437, 10.135], [12.828, 14.203, 11.089], [10.968, 3.154, 4.443], [9.125, 1.77, 7.044], [4.936, 3.536, 0.789], [12.377, 13.219, 0.49], [9.839, 11.095, 2.294], [7.025, 2.155, 3.708], [1.043, 5.833, 10.012], [3.616, 0.504, 4.935], [11.197, 11.187, 12.476], [13.968, 6.923, 13.352], [11.031, 1.445, 13.846]], "Si": [[12.15, 5.084, 4.2], [2.658, 0.879, 6.907], [11.905, 1.451, 11.697], [11.1, 2.896, 6.726], [12.527, 11.124, 14.314], [10.26, 13.129, 1.273]], "Te": [[4.381, 5.373, 12.287], [8.671, 13.232, 14.066], [13.136, 8.704, 9.546], [1.06, 2.197, 10.759], [3.871, 0.965, 12.517], [11.217, 4.963, 8.218], [3.569, 14.538, 1.57], [9.307, 8.046, 14.664], [10.425, 6.941, 4.282], [6.723, 13.314, 6.296], [3.143, 7.093, 14.59], [1.336, 8.344, 5.733], [13.434, 3.465, 11.544], [3.546, 11.733, 4.172], [6.533, 7.925, 0.05], [5.479, 3.561, 6.938], [7.202, 2.551, 12.559], [4.912, 11.469, 13.908], [12.536, 12.527, 7.224], [0.813, 11.433, 4.901], [10.186, 12.393, 8.897], [11.327, 14.07, 4.742], [0.143, 12.404, 2.421], [3.738, 11.084, 8.569], [5.818, 6.061, 3.468], [13.071, 5.34, 1.884], [9.957, 8.211, 10.554], [9.261, 4.398, 1.179], [6.123, 8.779, 10.889], [8.263, 5.849, 5.729], [4.483, 7.495, 8.488], [7.533, 9.62, 7.667], [2.994, 6.189, 6.608], [0.671, 9.674, 8.087], [12.316, 10.322, 5.588], [1.338, 3.488, 14.626], [6.854, 9.679, 3.607], [7.211, 4.021, 10.221], [4.302, 9.013, 4.773], [1.611, 8.687, 1.749], [7.377, 12.822, 10.55]]}}, "run_times": ["melt and quench on a learned NEP in LAMMPS, and an anneal on PET-MAD-S 1.6, 6 runs (100 atoms): 1,037 to 1,183 s each on 4 vCPUs (AMD EPYC).", "r²SCAN+rVV10 relaxation in VASP, 6 runs (100 atoms): 692 to 1,459 s each on 16 vCPUs (AMD EPYC, Intel Xeon).", "r²SCAN response to a field in VASP, 4 runs (100 atoms): 2,112 to 3,708 s each on 16 vCPUs (AMD EPYC).", "r²SCAN+rVV10 force constants in VASP, 4 runs (100 atoms): 742 to 904 s each on 16 vCPUs (AMD EPYC).", "r²SCAN+rVV10 elastic constants in VASP, 6 runs (100 atoms): 813 to 1,471 s each on 16 vCPUs (AMD EPYC, Intel Xeon).", "HSE06 levels in VASP, 4 runs (100 atoms): 189 to 248 s each on 16 vCPUs (AMD EPYC, Intel Xeon).", "r²SCAN optical spectrum in VASP, 4 runs (100 atoms): 573 to 867 s each on 16 vCPUs (AMD EPYC, Intel Xeon)."]}